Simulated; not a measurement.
{"formula": "YSc2In3Se6", "space_group": "C2/m", "property": "point defect", "of": {"defect": "Y on In's site", "site": ["In", "4h", 0, 0.1625, 0.5]}, "method": {"name": "HSE06 supercell at one k-point, with the atoms held where r²SCAN+rVV10 left them after a search in PBEsol, and corrected for its size", "program": "VASP 6.6.1, with our DFT code for the band gap and the permittivities, our DFT code for the step to the valence-band top, and pydefect 0.10.1 for the correction", "known_error": "This sort of defect wasn't checked systematically, but donors' levels deeper than 0.1 eV were 0.3 eV from measured ones on average, and anion vacancies' 0.5 eV. Any check of this hybrid's levels against measurement, here or in the notes, used r²SCAN's step from the supercell's highest filled level to the valence-band top. None was repeated with the hybrid's own step, which is used here. That step is calculated in our DFT code, and is taken to be the same in VASP."}, "notes": ["Charges from +2 to 0 were calculated, in a supercell of 48 atoms whose images lie 11.2 Å apart. There, at one mean-value k-point, away from Γ, VASP relaxed eleven defect structures with PBEsol, and then, with r²SCAN+rVV10, the best at each charge that the defect held. A relaxation stops, often at its first step in the second functional, once it is predicted to gain under 4 meV more in the first or 8 meV in the second, and that gain is counted. One that runs out of steps may have up to 50 meV left. The size correction (after Kumagai and Oba) uses a static permittivity of 30 to 54 by axis. Of two sites it is on the one that is lowest at a charge of +2, by 0.02 eV in PBEsol. Its other charges were started only there, and on another site its levels may differ.", "Only the nearest neighbours are listed, so longer bonds may be left out."], "caution": "Some of these results are doubtful; see the notes after them.", "values": {"host_band_gap_eV": 0.73, "stable_charges": [2, 1, 0], "further_charges_may_be_stable": true, "transition_levels": [{"charges": "+2/+1", "above_valence_band_eV": null, "below_conduction_band_eV": null}, {"charges": "+1/0", "above_valence_band_eV": null, "below_conduction_band_eV": null}]}, "structure": {"cell": {"a": 6.879, "b": 11.895, "c": 7.959, "beta": 106.67}, "sites": [["Y", "2a", 0, 0, 0], ["Sc", "4g", 0, 0.3332, 0], ["In", "2d", 0, 0.5, 0.5], ["In", "4h", 0, 0.1625, 0.5], ["Se", "4i", 0.2799, 0, 0.7994], ["Se", "8j", 0.2414, 0.1733, 0.2053]], "relaxed_in": "r²SCAN+rVV10", "starting_structure": "a calculated one from the Alexandria database"}, "ground_state": {"method": "r²SCAN+rVV10", "program": "our DFT code", "energy_above_hull_meV_per_atom": 40, "magnetic_order": "none"}, "notes_on_the_results": {"notes": ["VASP then ran HSE06 on two of the defect's structures and on the perfect cell, with the atoms held. Those are the states that were stable in r²SCAN or might become so, and the hybrid hasn't tested any other charge. The valence-band top is the perfect cell's highest level, moved by HSE06's own step from its k-point to the true top, and the gap of 0.7 eV is HSE06's by our DFT code. The step from the perfect cell's highest filled level to the valence-band top is 0.78 eV, by two HSE06 runs in our DFT code on r²SCAN+rVV10's structures: the perfect supercell at its one k-point, and the crystal's own cell on a k-mesh. Having only one k-point shifts that level, usually downwards through the exact exchange, and counting the step from it cancels that error.", "A carrier is widely spread in the hybrid. In so small a cell its exchange with itself and the size correction then make its level too deep, so that isn't settled.", "As the Fermi level rises through the gap, the defect's charge goes from +2 to +1, then 0. (+2/+1) isn't settled, and came out 0.54 eV above the valence-band top and 0.19 eV below the conduction-band bottom. (+1/0) isn't settled: at a charge of 0, a further electron may well be held like the one before it, but this method can't show by how much. It isn't known whether the defect can turn negative.", "Counting from the valence-band top, the study from r²SCAN+rVV10's energies, in the same gap, has (+2/+1) shallow, about 0.064 eV from the conduction-band bottom by a hydrogen-like model; (+1/0) shallow, about 0.016 eV from the conduction-band bottom by a hydrogen-like model.", "At a charge of +2, it has 6 Se at 2.96 Å, where In had 6 Se at 3.18 to 3.24 Å and 1 In at 3.87 Å (of which 1 In is now 4.07 Å away). At a charge of +1, with one unpaired electron and 52% of the atoms' spin on one Y and four Sc, it has 6 Se at 2.95 to 2.99 Å and 1 In at 4.06 Å, where In had 6 Se at 3.18 to 3.24 Å and 1 In at 3.87 Å.", "At a charge of +1 a carrier has a wide orbital, which in so small a cell gains up to 0.10 eV too much by exchange with itself, so it may be bound that much less.", "The remaining notes are on the crystal's structure and ground state.", "In r²SCAN+rVV10, a gap as narrow as this crystal's is often half the real one, or less."]}, "run_times": {"this_property": ["Our DFT code, r²SCAN single point (12 atoms, 30 k-points): 13 s on 4 vCPUs (AMD EPYC).", "Our DFT code, r²SCAN single point (12 atoms, 160 k-points): 11 s on 16 vCPUs (AMD EPYC).", "Our DFT code, r²SCAN single point with band energies, 2 runs (12 atoms, 84 k-points): 10 s (bands at 36 k-points) and 17 s (bands at 135 k-points) on 16 vCPUs (AMD EPYC).", "Our DFT code, HSE06 single point with band energies (12 atoms, 48 k-points, bands at 4 k-points): 3.6 min on 16 vCPUs (AMD EPYC).", "Our DFT code, r²SCAN single point with band energies (12 atoms, 63 k-points, bands at 4 k-points): 14 s on 4 vCPUs (AMD EPYC).", "Our DFT code, r²SCAN DFPT Γ-point phonons, permittivity and Born charges with their ground state (12 atoms, 84 k-points, 525-point k-mesh for the density and further k-points of its own for the field's response): 5.2 min on 16 vCPUs (AMD EPYC).", "pydefect, finite-size charge corrections, 9 runs: 2 s each on 4 vCPUs, summing to 18 s.", "Our DFT code, HSE06 single point of the perfect supercell for the step to the valence-band top (48 atoms, 1 k-point): 71 s on 16 vCPUs (Intel Xeon).", "Our DFT code, HSE06 single point with band edges for the step to the valence-band top (12 atoms, 100 k-points): 1.7 min on 16 vCPUs (Intel Xeon).", "Its runs, timed or not, include those on the perfect crystal, and the semilocal search for the defect's structures."]}}